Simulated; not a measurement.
{"formula": "Mg6Au5As", "space_group": "Immm", "property": "optical response and colour of a metal", "method": {"name": "r²SCAN", "program": "dft", "known_error": "In our tests on 21 metals, its reflectance near 633 nm missed the measured one by 4 percentage points in the median, but by 19 to 28 in copper, TiN and AuAl₂, and in an earlier test by 38 in VN."}, "notes": ["The spectrum is that of independent particles, without local fields or spin–orbit coupling. The free electrons' damping isn't calculated, but taken as 0.1 eV. The transitions between bands are smeared by 0.1 eV, and their lifetimes, which would smooth peaks and dips, are left out.", "A reflectance is a flat surface's at normal incidence, and the colour is that of its mirror reflection in daylight. They and ε are means over polarisations. The film is free-standing and has that mean ε, and the sunlight is AM1.5G. The sphere is far smaller than the wavelength, and a value for a range is a mean over photon energy.", "r²SCAN puts the filled d bands of Au too high, so any transitions from them begin too low, in a true metal by some tenths of an eV.", "The lowest plasmon is taken as the first energy at which ε₁ rises through zero with an ε₂ under 2, or under 5 if that zero is sharp. The strongest peak of energy loss can lie far higher. Over 8 eV ε₁ often grazes zero, so the plasmon can be many eV wide, and another zero could have counted. Its energy hasn't been tested against measurement."], "structure": {"cell": {"a": 4.634, "b": 6.563, "c": 14.024}, "sites": [["Mg", "4g", 0, 0.2497, 0], ["Mg", "8l", 0, 0.2484, 0.3331], ["Au", "2b", 0, 0.5, 0.5], ["Au", "4i", 0, 0, 0.1629], ["Au", "4j", 0.5, 0, 0.3254], ["As", "2c", 0.5, 0.5, 0]], "relaxed_in": "r²SCAN", "starting_structure": "a calculated one from the Alexandria database"}, "values": {"unscreened_plasma_energy_of_free_electrons_eV": 5.87, "least_unscreened_plasma_energy_over_polarisations_eV": 5.43, "polarisation_of_plasmon_and_onset": "along a", "lowest_plasmon_eV": 9.59, "interband_onset_eV": null, "reflectance_percent": {"450 nm": 75, "550 nm": 78, "633 nm": 79, "650 nm": 80}, "permittivity_at_633_nm": {"ε1": -22, "ε2": 17}, "interband_ε2": {"0.5 eV": 109, "0.75 eV": 94, "1 eV": 72, "1.25 eV": 45, "1.5 eV": 28, "2 eV": 16, "3 eV": 6.1, "5 eV": 3.6}, "plasmonic_quality_−ε1/ε2_at_633_nm": 1.3, "colour_CIELAB": {"L*": 91, "a*": 0, "b*": 2, "C*": 2}, "sunlight_absorbed_by_an_opaque_piece_percent": 20, "daylight_through_a_10_nm_film_percent": 23, "width_of_hyperbolic_range_eV": 0.0, "absorption_of_a_small_sphere_in_water_um2_per_um3": {"400 to 700 nm": 13, "700 to 1350 nm": 2.0}, "mean_interband_ε2_from_800_to_2500_nm": 68}, "ground_state": {"method": "r²SCAN", "program": "dft", "energy_above_hull_meV_per_atom": 80, "magnetic_order": "none"}, "notes_on_the_results": {"notes": ["The free electrons' plasma energy is 5.87 eV (6.5 along a, 5.4 along b and 5.6 along c). The plasmon is given for light polarised along a, where the crystal conducts best. With the transitions between bands, the lowest plasmon lies at 9.59 eV, where that polarisation's ε₁ rises through zero and ε₂, with the free electrons' part, is 1.8.", "For light polarised along a, the ε₂ of the transitions between bands is already over 1 at 0.3 eV, the lowest energy that is looked at, so no onset is given. A clear window, in which it stays under 1 just above the plasmon, is looked for only where the plasmon lies under 5 eV.", "The absorption of a small sphere of it in water has no strong, clear peak between 0.5 and 5 eV, but rises to 117 μm² per μm³ by 5 eV. The sphere's plasmon needs ε₁ near −3.5 and a small ε₂."]}, "run_times": {"this_property": ["r²SCAN single point with independent-particle optics (12 atoms, 320 k-points, 160-point k-mesh for the optics, 150 bands, k·p interpolation between the k-points): 60 s on 4 vCPUs (AMD EPYC)."]}}